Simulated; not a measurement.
{"fragment": "Si(CH3)2", "formula": "SiC2H6", "face": "Cu(111)", "about": "Part of a network of reactions for the thermal atomic layer deposition of Cu on itself. The slab was cut from the crystal at rev-vdW-DF2's lattice (a = 3.608 Å), and is 6.2 Å thick, with its lowest 50% of atoms held. In rev-vdW-DF2's tests of this slab with Cl, CO and an adatom, a finer k-mesh than the energies' moved an energy of adsorption by up to 0.02 eV (1.4%), a wider cell (where the site was the same) by 0.03 eV (2.2%), and more held layers by 0.04 eV (3.0%), where the percentages are of those energies' mean size.", "method": "Plane-wave PAW DFT. rev-vdW-DF2 made the structures and vibrations, from starts that learned potentials proposed, and r²SCAN+rVV10, optB88-vdW and RPBE are single points on those structures. optB88-vdW is close kin to rev-vdW-DF2, so their agreement shows little, and RPBE has no dispersion, so it binds large fragments too weakly. A star marks what is adsorbed. Each fragment is alone in its cell on a clean face, where a film that grows is crowded and rough. Energies are electronic, with no zero-point energy unless they say so. The slab is Cu64, with its lowest 32 atoms held, in a cell of 0.90 nm² by 22.5 Å, with a dipole correction. Its k-mesh is 2×2 shifted for structures and 4×4 shifted for energies, which are extrapolated from a Gaussian smearing of 0.2 eV. Each energy had a search for lower electronic states. rev-vdW-DF2's also tested for a magnet, and the other methods have spin only where it found one. Free molecules and solids were relaxed in rev-vdW-DF2 too, in cells and meshes of their own, and each method has one cutoff for them and the slab. Atoms count as bonded within 1.22 times the sum of their covalent radii plus 0.1 Å, and hollows of different stacking aren't told apart. Wavenumbers are with the slab held still, so by the reduced mass the stretch of a bond to one of its atoms is too low, by up to about half where that atom is much the lighter.", "search": "The learned potential PET-MAD relaxed 112 starts, which were made by docking it at random sites. It then tried 64 changes to the lowest. Another learned potential relaxed 144 more starts. DFT relaxed 4 of the proposed structures.", "known_errors": ["Against 9 binding energies of H, O and small molecules on Ru, Rh and Ir, derived from measurements, the mean absolute error was 0.33 eV (29% of the mean size) in rev-vdW-DF2, 0.49 (43%) in r²SCAN+rVV10, 0.33 (29%) in optB88-vdW and 0.29 (25%) in RPBE. In rev-vdW-DF2, all of them were too strong. RPBE's error is mostly that of NH₃ and two alkanes, which it binds too weakly or not at all. In rev-vdW-DF2, 7 differences between them of over 0.2 eV (0.61 on average) were 25% off, and 100% had the right sign. So rev-vdW-DF2 missed our pass mark (0.2 eV and 25%, with differences under 50% off and 85% right in sign). Trends between faces are barely tested. No measured case had a halogen, a precursor or a large ligand, or was on Mo or a compound.", "A random 75 early fragments were searched again, about three times as hard and from another seed. In rev-vdW-DF2 that found a state over 0.1 eV lower (3% of a mean formation energy) in 6 of them, by at most 0.8 eV. The larger ones among them had had about 50 to 65 starts on PET-MAD, where later ones have 112."], "formation_energy_eV": {"reaction": "2 CH4(g) + SiH4(g) → Si(CH3)2* + 3 H2(g)", "rev-vdW-DF2": 0.18, "r²SCAN+rVV10": 0.08, "optB88-vdW": 0.21, "RPBE": 1.03, "range": "0.95 eV, 253% of their mean size (0.13 eV without RPBE)", "signs": "agree"}, "in_rev-vdW-DF2": {"bonded": "Si to 3 Cu", "bonds_to_the_slab_Å": {"Si5–Cu(s)": [2.34, 2.35, 2.63]}, "own_bonds_Å": {"C1–H2": 1.1, "C1–H3": 1.1, "C1–H4": 1.1, "C1–Si5": 1.9, "Si5–C6": 1.9, "C6–H7": 1.1, "C6–H8": 1.1, "C6–H9": 1.1}, "bader_charge_e": 0.27, "bader_charges_e": {"C1": -0.7, "H2": 0.02, "H3": 0.02, "H4": 0.01, "Si5": 1.57, "C6": -0.71, "H7": 0.02, "H8": 0.02, "H9": 0.02}, "work_function_eV": {"clean": 5.02, "with_it": 4.38}, "d_band_centre_of_the_bonded_atoms_when_clean_eV": -2.44, "largest_move_of_a_slab_atom_Å": 0.07, "wavenumbers_cm-1": "37 43 78 110 120 133 182 186 278 635 649 676 699 724 845 1210 1223 1375 1380 1389 1399 2917 2918 2989 2992 3012 3016", "structure_Å": "C1 0.00 0.00 3.17; H2 0.47 -0.75 3.83; H3 -0.35 0.83 3.80; H4 -0.87 -0.45 2.67; Si5 1.30 0.64 1.95; C6 2.64 1.33 3.10; H7 2.18 2.11 3.75; H8 3.50 1.78 2.59; H9 3.00 0.52 3.75; Cu(s) 1.58 -0.70 0.05; Cu(s) 0.28 1.58 0.05; Cu(s) 2.82 1.54 0.01"}, "run_times": ["a search for a fragment's poses with the learned potential PET-MAD (73 atoms): 424 s on 16 vCPUs (Intel Xeon).", "relaxations with a learned potential, and not DFT (73 atoms): 18 s on one shared H100.", "rev-vdW-DF2 relaxation of a slab, 5 runs (64 to 73 atoms): 33 to 377 s each on 16 vCPUs (AMD EPYC, Intel Xeon).", "rev-vdW-DF2 single point on a slab, with a search for lower electronic states, 3 runs (64 to 73 atoms): 61 to 384 s each on 16 vCPUs (AMD EPYC, Intel Xeon).", "r²SCAN+rVV10 single point on a slab, with a search for lower electronic states, 2 runs (64 to 73 atoms): 156 to 184 s each on 16 vCPUs (AMD EPYC).", "optB88-vdW single point on a slab, with a search for lower electronic states, 2 runs (64 to 73 atoms): 51 to 174 s each on 16 vCPUs (AMD EPYC, Intel Xeon).", "RPBE single point on a slab, with a search for lower electronic states, 2 runs (64 to 73 atoms): 42 to 61 s each on 16 vCPUs (AMD EPYC, Intel Xeon).", "rev-vdW-DF2 force constants of an adsorbate by finite differences in the DFT code, 2 runs (73 atoms): 506 s each on 16 vCPUs (AMD EPYC)."]}